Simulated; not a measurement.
{"formula": "Ag4Te2Se", "space_group": "C2/m", "property": "relaxed structure and formation energy", "method": {"name": "r²SCAN", "program": "dft", "known_error": "On compounds other than oxides and halides in our tests, it missed measured formation enthalpies by 0.06 eV per atom and volumes by 1.6% on average. Its competing phases and elements may have used any of our builds. Put on one zero, their energies agreed within 0.13 meV per atom in nine of ten, but about one magnetic run in fifty ended in another state."}, "notes": ["A learned potential took the relaxation's first steps, and DFT finished it. No distortion of lower symmetry was looked for, except any that an order of spins or orbitals brings, so the crystal may be unstable against one.", "The values with spin–orbit coupling rest on a further run, with no atom moved. All the others leave it out.", "The hull is built from a list of measured and predicted phases of these elements, in the same method. Most of those were relaxed by a learned potential and then loosely by DFT, which in a few left the potential's cell as it was.", "In our tests the cohesive energies of 22 transition metals missed by 0.4 eV per atom on average, and a compound carries its elements' errors in proportion.", "The states at the Fermi level are averaged over about 0.1 eV.", "A label such as Ag1 counts that element's sites, in the structure's order.", "The formation energy is relative to fcc Ag, trigonal Te and trigonal Se.", "Our list of phases has no other structure of this formula, so none was compared.", "r²SCAN puts Cu's and Ag's filled d levels too high, so such a compound's gap is typically 0.6 to 1.1 eV too narrow, and can close."], "values": {"formation_energy_eV_per_atom": -0.063, "energy_above_hull_meV_per_atom": 38, "cohesive_energy_eV_per_atom": 2.71, "band_gap_eV": 0.0, "states_at_fermi_level_per_eV_per_atom": 0.15, "unenhanced_sommerfeld_coefficient_mJ_per_K2_per_mol_of_atoms": 0.36, "density_g_per_cm3": 7.51, "volume_Å3_per_atom": 24.19, "magnetic_order": "none", "formation_energy_with_spin_orbit_eV_per_atom": -0.059, "band_gap_with_spin_orbit_eV": 0.0, "states_at_fermi_level_with_spin_orbit_per_eV_per_atom": 0.16, "dimensions_of_bonding": 3, "is_polar": false, "nearest_neighbours_Å": {"Ag–Se": 2.71, "Ag–Te": 2.84}, "neighbours": {"Ag1": "1 Se at 2.71 Å, 3 Te (2 at 2.84 and 1 at 3.10 Å) and 3 Ag (1 at 2.85 and 2 at 2.93 Å) [AgSeTe₃, with angles of 79, 105, 114 and 121°]", "Ag2": "2 Se at 2.74 Å, 2 Ag at 2.85 and 3.10 Å and 3 Te (1 at 2.88 and 2 at 3.22 Å)", "Te": "6 Ag at 2.84 to 3.22 Å and 1 Te at 2.89 Å", "Se": "6 Ag (2 at 2.71 and 4 at 2.74 Å)"}, "lowest_mixture_of_other_formulas": [{"formula": "Ag2Se", "space_group": "P2_12_12_1", "share_of_atoms": 0.429, "formation_energy_eV_per_atom": -0.132, "structure_is_from": "the Materials Project"}, {"formula": "Ag2Te", "space_group": "P2_1/c", "share_of_atoms": 0.429, "formation_energy_eV_per_atom": -0.103, "structure_is_from": "our own calculations"}, {"formula": "Te", "share_of_atoms": 0.143}], "energy_above_that_mixture_meV_per_atom": 38}, "structure": {"cell": {"a": 12.485, "b": 4.528, "c": 7.283, "beta": 124.65}, "sites": [["Ag", "4i", 0.1652, 0, 0.8715], ["Ag", "4i", 0.3604, 0, 0.7832], ["Te", "4i", 0.3603, 0, 0.3871], ["Se", "2a", 0, 0, 0]], "relaxed_in": "r²SCAN", "before_relaxation": {"source": "a calculated one from the Alexandria database", "space_group": "C2/m", "cell": {"a": 12.569, "b": 4.533, "c": 7.393, "beta": 125.01}, "sites": [["Ag", "4i", 0.1635, 0, 0.8707], ["Ag", "4i", 0.3574, 0, 0.7764], ["Te", "4i", 0.3584, 0, 0.3846], ["Se", "2a", 0, 0, 0]]}}, "notes_on_the_results": {"notes": ["Through its 3 Te and 1 Se, Ag1 shares edges with 5 Ag, and corners with 10 Ag (Ag–Se/Te–Ag 99 to 180°). Through its 3 Te and 2 Se, Ag2 shares edges with 8 Ag, and corners with 9 Ag (Ag–Se/Te–Ag 99 to 180°).", "The relaxed crystal is itself among the listed phases, one from Alexandria.", "No lower state came from starting with parallel spins.", "It has no gap, as the valence and conduction bands overlap, by at least 0.45 eV.", "With spin–orbit coupling it has no gap, as the valence and conduction bands overlap by at least 0.39 eV. Without it there is none, as they overlap by at least 0.45 eV. The two overlaps come from different k-points, so a change in them needn't all be the coupling's."]}, "run_times": {"relaxation_and_ground_state": ["The learned potential PET-MAD, first guess at the structure, which DFT may not use (7 atoms): 11 s on 4 vCPUs (Intel Xeon).", "r²SCAN single point, 4 runs (7 atoms): from 13 s (192 k-points, light settings) to 21 s (192 k-points, spin-polarised, light settings) on 4 vCPUs (AMD EPYC), summing to 66 s.", "r²SCAN single point (7 atoms, 576 k-points): 13 s on 16 vCPUs (AMD EPYC).", "r²SCAN relaxation (7 atoms, 240 k-points, 5 steps): 12 s on 16 vCPUs (AMD EPYC).", "r²SCAN single point with band energies, 2 runs (7 atoms, 288 k-points): 18 s (bands at 362 k-points) and 26 s (bands at 1,217 k-points) on 16 vCPUs (AMD EPYC).", "r²SCAN single point with band energies, 2 runs (7 atoms, 288 k-points): 22 s (bands at 26 k-points) and 24 s (bands at 59 k-points) on 4 vCPUs (AMD EPYC).", "r²SCAN single point with density of states (7 atoms, 135 k-points, 1,080-point k-mesh for the density of states): 16 s on 16 vCPUs (AMD EPYC).", "r²SCAN+SOC single point with density of states (7 atoms, 135 k-points, 1,080-point k-mesh for the density of states): 39 s on 16 vCPUs (AMD EPYC).", "r²SCAN+SOC single point with band energies (7 atoms, 135 k-points, bands at 14 k-points): 13 s on 16 vCPUs (AMD EPYC).", "Together these used 45 vCPU-minutes."]}}